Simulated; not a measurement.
{"formula": "CaCu3Mn3RuO12", "space_group": "R-3", "property": "orbital make-up of the electronic states", "method": {"name": "r²SCAN+U (U = 3 eV on Cu and 1.7 eV on Mn), with Löwdin's projections of the states", "program": "our DFT code", "known_error": "In our tests on eleven compounds of Cr to Ni, VASP's U, which acts on other orbitals than our DFT code's, gave the d states 1 to 9 points more of the valence edge, in one made the lowest empty state another band's, and moved the d states' centre up by up to 0.4 eV and the anion's p down by up to 0.6 in the five where those were compared, while another choice of orbitals often changes a share by 10 to 60% of itself."}, "notes": ["Our DFT code projects the states on free atoms' orbitals, made orthogonal by Löwdin's method, and our own script averages over energy, so counts and shares are approximate.", "A shell's centre is the mean energy of the middle 80% of its filled states, over all its element's atoms, and its marks are the means around their 10% and 90% points. Its count includes its share of the bonds, so a formally empty shell has one too.", "What a shell has below the lowest energy that is counted, as in the 2s bands of N, O and F, is left out, so its count can be short.", "Energies are from the Fermi level, and states are counted down to −12 eV. A shell may have gaps between its marks, so its centre is a mean and needn't be a level. Weight in a distant band can pull a mark far out, and the centre too.", "The U lowers the filled states of the shell that it acts on and raises the empty ones, so these figures depend on its size.", "Densities of states are of both spins, and are converged to about 5%, except beside narrow peaks and in dips. Those at the Fermi level are averaged over about 0.1 eV, so beside a steep edge they take in its tail.", "The rest of the states lies in shells that aren't named, such as most elements' outer s, or in no orbital, as between the atoms. Most metals' empty p shells aren't projected on, so their neighbours' counts and shares take in part of that weight.", "The empty d shell of Ca is projected on for the shares, and not for the counts.", "The d shell of Ca is wide enough to take in part of the neighbours' states, so its weight at the Fermi level can be too high.", "The remaining notes are on the crystal's structure and ground state.", "r²SCAN+U can choose the wrong magnetic order, or give one to a crystal that really has none."], "caution": "The crystal's structure or ground state is in some doubt; see the notes after the results.", "values": {"filled_shells": {"Cu 3d": {"electrons_per_atom": 9.2, "centre_eV": -4.34, "lower_mark_eV": -6.6, "upper_mark_eV": -2.6}, "Mn 3d": {"electrons_per_atom": 4.8, "centre_eV": -4.96, "lower_mark_eV": -7.1, "upper_mark_eV": -2.1}, "Ru 4d": {"electrons_per_atom": 5.7, "centre_eV": -4.99, "lower_mark_eV": -7.8, "upper_mark_eV": -1.2}, "O 2p": {"electrons_per_atom": 5.0, "centre_eV": -4.32, "lower_mark_eV": -7.1, "upper_mark_eV": -1.8}}, "states_at_the_fermi_level_per_eV_per_atom": 0.2, "mean_states_per_eV_per_atom_in_ranges_from_the_fermi_level": {"−1.5 to 0 eV": 0.21, "−0.3 to 0 eV": 0.13, "0 to 0.3 eV": 0.36, "0 to 1.5 eV": 0.26}, "shares_at_the_fermi_level_percent": {"Ru 4d": 34, "O 2p": 30, "Mn 3d": 27, "Cu 3d": 3, "the rest": 6}, "states_at_the_fermi_level_per_eV_per_atom_of_its_element": {"Ca 3d": 0.018, "Cu 3d": 0.044, "Mn 3d": 0.35, "Ru 4d": 1.32, "O 2p": 0.099}}, "structure": {"cell": {"a": 10.331, "c": 6.317}, "sites": [["Ca", "3a", 0, 0, 0], ["Cu", "9e", 0.5, 0, 0], ["Mn", "9d", 0.5, 0, 0.5], ["Ru", "3b", 0, 0, 0.5], ["O", "18f", 0.0189, 0.1617, 0.6801], ["O", "18f", 0.0412, 0.2622, 0.082]], "relaxed_in": "r²SCAN+U (U = 3 eV on Cu and 1.7 eV on Mn)", "starting_structure": "a calculated one from the Materials Project"}, "ground_state": {"method": "r²SCAN+U", "program": "our DFT code", "energy_above_hull_meV_per_atom": 15, "magnetic_order": "ferrimagnetic"}, "notes_on_the_results": {"notes": ["Within 1.5 eV of the Fermi level the density of states, per eV and atom and averaged over about 0.1 eV, is highest (0.60) at −1.25 eV. Unaveraged, it is under 0.002, as in a gap or a very light band, from about −0.78 to −0.53 eV.", "The remaining notes are on the crystal's structure and ground state.", "The electrons with a U may settle in several states, and this is the lowest that a search found in this cell.", "The crystal comes out as a metal with its U, which suits insulators: a U favours moments, and an order of charges or orbitals that would open a gap can be missed.", "The ground state leaves out spin–orbit coupling, which is strong on Ru, and can change or remove the moments, and with them the order and any gap."]}, "run_times": {"this_property": ["Our DFT code, r²SCAN+U single point with density of states, 2 runs (20 atoms, 7×7×7 k-mesh, 13×13×13 k-mesh for the density of states, spin-polarised): 1.9 to 2.1 min each on 16 vCPUs (AMD EPYC).", "Of these, the runs added for the analysis of the shells (methods run: r²SCAN+U) used 31 vCPU-minutes.", "Of these, the runs added for the analysis of the Fermi level (methods run: r²SCAN+U) used 34 vCPU-minutes.", "A calculation may also rest on runs that weren't added for it."]}}